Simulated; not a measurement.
{"formula": "LiIn2TiCl6", "space_group": "P-1", "property": "magnetic ground state among collinear orders", "method": {"name": "r²SCAN+U (U = 1.4 eV on Ti)", "program": "dft", "known_error": "On oxides and halides with a U in our tests, it told rightly whether a magnet has a net moment or is an antiferromagnet in 158 of 184, missed measured ordered moments by 0.3 μB on average, and gave an order to 10 of 11 that really have none. Its competing phases and elements may have used any of our builds. Put on one zero, their energies agreed within 0.13 meV per atom in nine of ten, but about one magnetic run in fifty ended in another state."}, "notes": ["The moments are spins alone, and a site's is that within a sphere whose radius is about 0.4 of its atom's shortest bond.", "In our tests on five chlorides and bromides, the gap in r²SCAN with a U was up to 1.5 eV too narrow.", "A U can give moments to a compound with one d electron that really has none, as it does the metal SrVO₃, and VO₂, whose ions really pair.", "With a U, an order of the d orbitals can distort a crystal far more than it really does."], "caution": "Some of these results are doubtful; see the notes after them.", "values": {"magnetic_order": "antiferromagnetic", "kind_of_order_is_decided_in_this_method": true, "net_moment_μB_per_formula_unit": 0.0, "site_moments_μB": {"Ti": [0.83, -0.83]}, "list_of_orders": [{"order": "the ground state's order (spins opposed in all of the Ti–Ti pairs at 6.92 Å, all at 6.94 Å and 1/3 at 7.06 Å)", "energy_meV_per_magnetic_atom": -0.8}, {"order": "spins opposed in none of the Ti–Ti pairs at 6.92 Å, none at 6.94 Å and all at 7.06 Å", "energy_meV_per_magnetic_atom": -0.6}, {"order": "spins opposed in none of the Ti–Ti pairs at 6.92 Å, all at 6.94 Å and 2/3 at 7.06 Å", "energy_meV_per_magnetic_atom": -0.6}, {"order": "spins opposed in none of the Ti–Ti pairs at 6.92 Å, all at 6.94 Å and 1/3 at 7.06 Å", "energy_meV_per_magnetic_atom": -0.4}, {"order": "parallel spins", "energy_meV_per_magnetic_atom": 0}]}, "structure": {"cell": {"a": 6.924, "b": 6.939, "c": 7.055, "alpha": 118.89, "beta": 119.22, "gamma": 90.62}, "sites": [["Li", "1a", 0, 0, 0], ["In", "2i", 0.2528, 0.7641, 0.5168], ["Ti", "1e", 0.5, 0.5, 0], ["Cl", "2i", 0.2274, 0.3055, 0.0176], ["Cl", "2i", 0.245, 0.2474, 0.5177], ["Cl", "2i", 0.2946, 0.7873, 0.9995]], "relaxed_in": "r²SCAN+U (U = 1.4 eV on Ti)", "starting_structure": "a calculated one from the Alexandria database"}, "ground_state": {"method": "r²SCAN+U", "program": "dft", "energy_above_hull_meV_per_atom": 2}, "notes_on_the_results": {"notes": ["By their coarse meshes of k-points, the list's energies can be several meV off.", "The lowest orders that were compared lie within 1 meV per magnetic atom of each other, so in this method the crystal would order only below about 10 K, if at all, unless other pairs of spins couple more strongly.", "The crystal's relaxation began in space group R-3 with 10 atoms in the primitive cell, and didn't keep that symmetry.", "Spins are opposed in all of the Ti–Ti pairs at 6.92 Å and in all at 6.94 Å. The spins form alternating (1 −1 0) layers, 4.9 Å apart. With its spins parallel, the net moment is 1.00 μB per formula unit, which counts the spin outside the spheres too.", "This is the lowest state found from nine collinear starts. The list's distances and energies, per Ti, are from rougher runs with fewer k-points, on the structure relaxed from parallel spins. With the full k-points, and relaxed only where that promised a gain, this state lies 0.8 meV per Ti below parallel spins. Relaxing this order promised next to no gain, so its structure is the one to which the parallel start relaxed. The list leaves out further states, from −0.4 up.", "The electrons with a U may settle in several states, and this is the lowest that a search found in this cell. The orbitals with a U have less symmetry than the starting structure, and the atoms were free to follow. A run that starts from free atoms' orbitals, with high parallel spins, ends instead in a metal. That lies 39 meV per atom above the lowest state that a search of the orbitals finds, with both on a starting guess that a learned potential had relaxed and DFT hadn't."]}}